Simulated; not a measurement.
{"formula": "V3S", "space_group": "I-42m", "property": "core-level shift in X-ray photoemission", "of": {"line": "V 2p", "reference": "vanadium, in space group 229"}, "method": {"name": "r²SCAN without spin–orbit coupling, with a core electron lifted to the Fermi level on one atom in a supercell of 48 atoms, and the valence electrons relaxed (ΔSCF). Our own script subtracts the reference crystal's result", "program": "VASP 6.6.1", "known_error": "In our tests on 43 lines of metals it missed the measured shifts by 0.3 eV on average, and Pd's and Pt's in intermetallics were about 0.6 too high."}, "notes": ["The sites of V are numbered as the structure lists them, and a value without a site is the mean over its atoms.", "A positive shift is a higher binding energy than the reference's. The initial-state part is from the level's depth in the ground state, and the screening part is positive where the hole is screened less well than in the reference. Satellites, vibrations and surfaces are left out.", "The level's depth is from the crystal's own cell, and the screening part from two runs of the supercell with the same settings, with the hole and without. There the hole's atom is a species of its own, and the others may have softer PAW files.", "The reference was calculated at its measured structure.", "The remaining notes are on the crystal's structure and ground state.", "A real form can lie above another if it is made at high pressure or temperature. DFT can also misrank two forms, as r²SCAN puts rutile above anatase, and hcp Co above bcc."], "values": {"binding_energy_from_the_fermi_level_eV": 512.48, "binding_energy_shift_eV": 0.38, "initial_state_part_eV": 0.38, "screening_part_eV": 0.0, "binding_energy_from_the_fermi_level_by_site_eV": {"V1": 512.48, "V2": 512.51, "V3": 512.45}, "binding_energy_shift_by_site_eV": {"V1": 0.38, "V2": 0.41, "V3": 0.35}, "initial_state_part_by_site_eV": {"V1": 0.41, "V2": 0.37, "V3": 0.35}, "screening_part_by_site_eV": {"V1": -0.03, "V2": 0.03, "V3": 0.0}, "counted_from": "the Fermi level", "reference_counted_from": "the Fermi level"}, "structure": {"cell": {"a": 9.399, "c": 4.523}, "sites": [["V", "8f", 0.3578, 0, 0], ["V", "8i", 0.0914, 0.0914, 0.2382], ["V", "8i", 0.2002, 0.2002, 0.7402], ["S", "8g", 0.2882, 0, 0.5]], "relaxed_in": "r²SCAN", "starting_structure": "a measured one from the Crystallography Open Database"}, "ground_state": {"method": "r²SCAN", "program": "our DFT code", "energy_above_hull_meV_per_atom": 43, "magnetic_order": "none"}, "notes_on_the_results": {"notes": ["The remaining notes are on the crystal's structure and ground state.", "Another structure of this formula, one from the Materials Project in space group P4_2/nbc, lies 12 meV per atom below the crystal."]}, "run_times": {"this_property": ["VASP, r²SCAN ground state with its core levels, 2 runs: 14 s (1 atom, 25×25×25 k-mesh) and 7.8 min (16 atoms, 648 k-points) on 16 vCPUs (AMD EPYC).", "VASP, r²SCAN ΔSCF core-level binding energy from a ground state and a core-hole run, 4 runs: from 2.9 min (27 atoms, 4×4×4 k-mesh) to 31 min (48 atoms, 75 k-points) on 16 vCPUs, summing to 83 min.", "Together these used 24 vCPU-hours.", "Its runs, timed or not, include those on its reference."]}}